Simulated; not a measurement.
{"series": "Ions by the loss of H from SiHMeClₙ, in the gas", "what_changes": "the number of Cl ligands, n", "about": "These values are gathered from the members' own records, and the series may have further members that aren't given here. A pair of members is compared in the methods that have both. The methods disagree on it if two put it in opposite orders, each by more than any stated margin, and it's otherwise too close to tell if one is within that margin. Signs are counted likewise. A percentage is null where the mean size is within the margin. Agreement between methods doesn't show that they're right.", "quantities": [{"quantity": "the threshold at 0 K of dissociative attachment, with the electron on what is lost, in eV", "methods_and_checks": ["A threshold is the least energy that an electron has to bring for the parts at rest, with no barrier or resonance calculated, and a negative one means that the step gives out energy. Single points in PySCF, in a triple-zeta basis with diffuse functions (quadruple zeta for CCSD(T)), on ωB97X-D3(BJ) structures, with a shared spin–orbit shift and, unless the value is vertical, zero-point energy. A member may never have been made. Each ion has the lowest form that any start reached. Other isomers weren't searched for, and may lie lower. Thresholds of attachment aren't checked against measurements."], "members": [{"member": "e⁻ + SiHMe → SiMe + H⁻", "ωB97M-V": 2.5, "PBE0-D3(BJ)": 2.47, "r²SCAN-D4": 2.4, "B2GP-PLYP-D3(BJ)": 2.62, "CCSD(T)": 2.5}, {"member": "e⁻ + SiHMeCl → SiMeCl + H⁻", "ωB97M-V": 1.52, "PBE0-D3(BJ)": 1.92, "r²SCAN-D4": 1.98, "B2GP-PLYP-D3(BJ)": 1.92, "CCSD(T)": 1.69}, {"member": "e⁻ + SiHMeCl2 → SiMeCl2 + H⁻", "ωB97M-V": 3.19, "PBE0-D3(BJ)": 3.13, "r²SCAN-D4": 3.03, "B2GP-PLYP-D3(BJ)": 3.32, "CCSD(T)": 3.23}], "agreement": {"margin": 0.05, "all methods": {"on_each_member's_sign": {"agree": 3, "disagree": 0}, "on_each_pair's_order": {"agree": 3, "disagree": 0}}, "PBE0-D3(BJ) against ωB97M-V": {"on_each_member's_sign": {"agree": 3, "disagree": 0}, "on_each_pair's_order": {"agree": 3, "disagree": 0}, "mean_difference": 0.103, "mean_absolute_difference_as_percent_of_the_mean_size": 6.8, "mean_absolute_difference_in_changes_between_members_as_percent_of_their_mean_size": 27.5}, "r²SCAN-D4 against ωB97M-V": {"on_each_member's_sign": {"agree": 3, "disagree": 0}, "on_each_pair's_order": {"agree": 3, "disagree": 0}, "mean_difference": 0.0667, "mean_absolute_difference_as_percent_of_the_mean_size": 10.0, "mean_absolute_difference_in_changes_between_members_as_percent_of_their_mean_size": 37.1}, "B2GP-PLYP-D3(BJ) against ωB97M-V": {"on_each_member's_sign": {"agree": 3, "disagree": 0}, "on_each_pair's_order": {"agree": 3, "disagree": 0}, "mean_difference": 0.217, "mean_absolute_difference_as_percent_of_the_mean_size": 9.0, "mean_absolute_difference_in_changes_between_members_as_percent_of_their_mean_size": 16.8}, "CCSD(T) against ωB97M-V": {"on_each_member's_sign": {"agree": 3, "disagree": 0}, "on_each_pair's_order": {"agree": 3, "disagree": 0}, "mean_difference": 0.07, "mean_absolute_difference_as_percent_of_the_mean_size": 2.9, "mean_absolute_difference_in_changes_between_members_as_percent_of_their_mean_size": 10.2}}}, {"quantity": "the threshold at 0 K of dissociative ionisation, in eV", "methods_and_checks": ["A threshold is the least energy that an electron has to bring for the parts at rest, with no barrier or resonance calculated, and a negative one means that the step gives out energy. Single points in PySCF, in a triple-zeta basis with diffuse functions (quadruple zeta for CCSD(T)), on ωB97X-D3(BJ) structures, with a shared spin–orbit shift and, unless the value is vertical, zero-point energy. A member may never have been made. Each ion has the lowest form that any start reached. Other isomers weren't searched for, and may lie lower. The check that follows covers only the members that are marked as within it. On 16 measured thresholds of dissociative ionisation (of halomethanes, three hydrides and three carbonyls), ωB97M-V is off by a mean of 0.25 eV (2.1%), which passes the limit of 3% that was set beforehand, as do its trends."], "members": [{"member": "e⁻ + SiHMe → SiMe⁺ + H + 2 e⁻", "ωB97M-V": 10.05, "PBE0-D3(BJ)": 10.15, "r²SCAN-D4": 10.25, "B2GP-PLYP-D3(BJ)": 10.08, "CCSD(T)": 10.24}, {"member": "e⁻ + SiHMeCl → SiMeCl⁺ + H + 2 e⁻", "ωB97M-V": 10.86, "PBE0-D3(BJ)": 10.91, "r²SCAN-D4": 10.95, "B2GP-PLYP-D3(BJ)": 10.89, "CCSD(T)": 11.04}, {"member": "e⁻ + SiHMeCl2 → SiMeCl2⁺ + H + 2 e⁻", "ωB97M-V": 11.09, "PBE0-D3(BJ)": 11.04, "r²SCAN-D4": 11.07, "B2GP-PLYP-D3(BJ)": 11.06, "CCSD(T)": 11.21}], "agreement": {"margin": 0.05, "all methods": {"on_each_member's_sign": {"agree": 3, "disagree": 0}, "on_each_pair's_order": {"agree": 3, "disagree": 0}}, "PBE0-D3(BJ) against ωB97M-V": {"on_each_member's_sign": {"agree": 3, "disagree": 0}, "on_each_pair's_order": {"agree": 3, "disagree": 0}, "mean_difference": 0.0333, "mean_absolute_difference_as_percent_of_the_mean_size": 0.6, "mean_absolute_difference_in_changes_between_members_as_percent_of_their_mean_size": 14.4}, "r²SCAN-D4 against ωB97M-V": {"on_each_member's_sign": {"agree": 3, "disagree": 0}, "on_each_pair's_order": {"agree": 3, "disagree": 0}, "mean_difference": 0.09, "mean_absolute_difference_as_percent_of_the_mean_size": 1.0, "mean_absolute_difference_in_changes_between_members_as_percent_of_their_mean_size": 21.2}, "B2GP-PLYP-D3(BJ) against ωB97M-V": {"on_each_member's_sign": {"agree": 3, "disagree": 0}, "on_each_pair's_order": {"agree": 3, "disagree": 0}, "mean_difference": 0.01, "mean_absolute_difference_as_percent_of_the_mean_size": 0.3, "mean_absolute_difference_in_changes_between_members_as_percent_of_their_mean_size": 5.8}, "CCSD(T) against ωB97M-V": {"on_each_member's_sign": {"agree": 3, "disagree": 0}, "on_each_pair's_order": {"agree": 3, "disagree": 0}, "mean_difference": 0.163, "mean_absolute_difference_as_percent_of_the_mean_size": 1.5, "mean_absolute_difference_in_changes_between_members_as_percent_of_their_mean_size": 6.7}}}, {"quantity": "the threshold at 0 K of dissociative attachment, with the electron on what remains, in eV", "methods_and_checks": ["A threshold is the least energy that an electron has to bring for the parts at rest, with no barrier or resonance calculated, and a negative one means that the step gives out energy. Single points in PySCF, in a triple-zeta basis with diffuse functions (quadruple zeta for CCSD(T)), on ωB97X-D3(BJ) structures, with a shared spin–orbit shift and, unless the value is vertical, zero-point energy. A member may never have been made. Each ion has the lowest form that any start reached. Other isomers weren't searched for, and may lie lower. Thresholds of attachment aren't checked against measurements."], "members": [{"member": "e⁻ + SiHMe → SiMe⁻ + H", "ωB97M-V": 2.56, "PBE0-D3(BJ)": 2.16, "r²SCAN-D4": 2.08, "B2GP-PLYP-D3(BJ)": 2.37, "CCSD(T)": 2.39}, {"member": "e⁻ + SiHMeCl → SiMeCl⁻ + H", "ωB97M-V": 1.57, "PBE0-D3(BJ)": 1.56, "r²SCAN-D4": 1.64, "B2GP-PLYP-D3(BJ)": 1.62, "CCSD(T)": 1.58}, {"member": "e⁻ + SiHMeCl2 → SiMeCl2⁻ + H", "ωB97M-V": 1.67, "PBE0-D3(BJ)": 1.66, "r²SCAN-D4": 1.74, "B2GP-PLYP-D3(BJ)": 1.72, "CCSD(T)": 1.73}], "agreement": {"margin": 0.05, "all methods": {"on_each_member's_sign": {"agree": 3, "disagree": 0}, "on_each_pair's_order": {"agree": 3, "disagree": 0}}, "PBE0-D3(BJ) against ωB97M-V": {"on_each_member's_sign": {"agree": 3, "disagree": 0}, "on_each_pair's_order": {"agree": 3, "disagree": 0}, "mean_difference": -0.14, "mean_absolute_difference_as_percent_of_the_mean_size": 7.2, "mean_absolute_difference_in_changes_between_members_as_percent_of_their_mean_size": 39.4}, "r²SCAN-D4 against ωB97M-V": {"on_each_member's_sign": {"agree": 3, "disagree": 0}, "on_each_pair's_order": {"agree": 3, "disagree": 0}, "mean_difference": -0.113, "mean_absolute_difference_as_percent_of_the_mean_size": 10.7, "mean_absolute_difference_in_changes_between_members_as_percent_of_their_mean_size": 55.6}, "B2GP-PLYP-D3(BJ) against ωB97M-V": {"on_each_member's_sign": {"agree": 3, "disagree": 0}, "on_each_pair's_order": {"agree": 3, "disagree": 0}, "mean_difference": -0.03, "mean_absolute_difference_as_percent_of_the_mean_size": 5.0, "mean_absolute_difference_in_changes_between_members_as_percent_of_their_mean_size": 24.2}, "CCSD(T) against ωB97M-V": {"on_each_member's_sign": {"agree": 3, "disagree": 0}, "on_each_pair's_order": {"agree": 3, "disagree": 0}, "mean_difference": -0.0333, "mean_absolute_difference_as_percent_of_the_mean_size": 4.1, "mean_absolute_difference_in_changes_between_members_as_percent_of_their_mean_size": 23.2}}}]}